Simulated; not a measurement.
{"formula": "Y2MgIr5B2", "space_group": "P4/mbm", "property": "Bader charges", "method": {"name": "r²SCAN, with Bader's analysis of the density", "program": "our DFT code", "known_error": "In our tests on over 100 crystals, our DFT code's and VASP's mean charges of an element differed by 0.01 e in the median, and by about 0.3 e at most, in perchlorates, where our DFT code's match a calculation with all the electrons."}, "notes": ["Sites are numbered by element in the order of the structure's list, and are given only where an element's atoms differ by 0.05 e or more.", "A Bader charge is not an oxidation state: in a salt it's usually smaller, and in an alloy it also counts how the atoms share the space.", "Our own script averages the atoms' charges, and gives any maximum of the density on a bond between two like atoms of a non-metal or metalloid to those atoms.", "Electrons between the atoms, as in an electride, count as an atom's unless the density has a maximum there.", "The values leave out spin–orbit coupling."], "structure": {"cell": {"a": 9.725, "c": 3.093}, "sites": [["Y", "4g", 0.1785, 0.6785, 0], ["Mg", "2a", 0, 0, 0], ["Ir", "2c", 0, 0.5, 0.5], ["Ir", "8j", 0.0681, 0.2245, 0.5], ["B", "4g", 0.3776, 0.8776, 0]], "relaxed_in": "r²SCAN", "starting_structure": "a calculated one from the Alexandria database"}, "values": {"mean_charges_e": {"Y": 1.74, "Mg": 1.61, "Ir": -1.05, "B": 0.07}, "charges_of_unlike_sites_e": {"Ir1": -0.65, "Ir2": -1.14}, "mean_basin_volumes_Å3": {"Y": 12.5, "Mg": 5.1, "Ir": 20.5, "B": 6.8}}, "ground_state": {"method": "r²SCAN", "program": "our DFT code", "energy_above_hull_meV_per_atom": 25, "magnetic_order": "none"}, "run_times": {"this_property": ["Our DFT code, r²SCAN single point with Bader charges (20 atoms, 288 k-points): 25 s on 16 vCPUs (Intel Xeon)."]}}